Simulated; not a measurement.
{"film": "amorphous In₂O₃", "guest": "Sb", "charge": "+5", "method": "Plane-wave PAW DFT in our DFT code, at Γ, in fixed periodic cells with one added atom of the guest. Many starts were proposed by a learned potential, and r²SCAN found every structure here, with a cutoff of 330 eV, coarse grids and a held total spin. Energies are single points at those structures, with a free spin and the program's search for lower electronic states, in r²SCAN, r²SCAN+rVV10 and PBEsol at 570 eV, and in HSE06 and DD-PBE0 at 510 eV. (The cutoffs are smooth, and the program's warnings quote their upper ends, 10% higher.) Another method may prefer another site, spin or path than r²SCAN's. DD-PBE0 is PBE0 with 1/ε∞ of exact exchange, here 0.23. A full shell with a wide gap was tested for a magnetic state only in r²SCAN. There is no spin–orbit coupling, and no thermal or zero-point term. A cell's highest filled and lowest empty Kohn–Sham levels are given where they lie at the guest, shifted for its images, which can put them outside the gap.", "cells": "The film is modelled by 6 periodic cells, with no surface, which were chosen from 8 for a low energy and a wide gap. First the learned potential PET-MAD-S 1.6 quenched them from the melt at a median rate of about 60 K/ps, with springs to keep hot anions from pairing. r²SCAN, in an earlier build of our DFT code, then aged each by keeping whichever of over 100 local disturbances lowered it, and r²SCAN+rVV10 relaxed it to zero stress. This record uses 2 of them.", "check_against_measurements": "This film and charge haven't been checked. In the method's main check, which it missed, singly charged ions' barriers in SiO₂ and As₂Se₃ were about a quarter too low. Six looser comparisons were from 56% too low to 31% too high, and four disputed or doubtful measurements were missed by factors of 2 to 9.", "known_errors": "Cells' barriers scatter by a median 21% of their mean. A missed chain leaves a barrier too high, and a missed site too low. Searched twice as hard from another seed, 11 barriers under 2.8 eV moved by a mean of 7% (37% at worst). Higher ones are usually too high: 11 moved by a mean of 12% (39% at worst), mostly downwards. The RPA, at r²SCAN's structures, differed from 113 full shells' barriers by a mean of 4%, and VASP's r²SCAN from 14 barriers by 1%. In cells four times as large, 9 barriers at charge +1 moved by a mean of 1.4%, and 3 other saddles weren't found again. Real films have rarer and deeper traps, and other defects, than a few small cells do.", "film_alone": {"atoms_in_a_cell": {"In": 42, "O": 63}, "density_g_per_cm3": 7.13, "r²SCAN_permittivity_at_Γ_as_a_median_of_three_cells": {"static": 15.25, "optical": 4.4}, "gap_at_Γ_eV": {"r²SCAN": 1.14, "r²SCAN+rVV10": 1.1, "PBEsol": 0.56, "HSE06": 2.1, "DD-PBE0": 2.64}}, "definitions": "A cell's barrier is the highest top on the lowest chain of hops found that takes the guest from its lowest site to a site at least 10 Å away, and counts from the lowest site. The search, in r²SCAN, pulled the guest from the low sites in many directions, ran elastic bands between some of them, converged the saddles that mattered, and relaxed to both sides of each. The other methods were run only at the first site and r²SCAN's one or two highest tops, so they can miss their own highest. It's that atom's own barrier, with no field and no other defect. The charge is the whole cell's, and the barrier has no correction for its images. The film's strain energy is that of its atoms as they stand, with the guest taken away, over the untouched film. Its lasting change compares the last site with the first, each emptied and relaxed. Two of the film's atoms count as bonded up to 0.33 Å over their covalent radii's sum, unless both are Si, Ge, B or P and they share two or more N, O or C neighbours. A bond is listed as broken or made only if their distance also changes by over 0.5 Å, and a metal's contacts with metals, Si or Ge aren't listed.", "this_charge's_mean_energy_over_the_stablest_at_mid-gap_eV": {"r²SCAN": 0.0, "HSE06": 0.0}, "methods_spread_percent_of_r²SCAN's": 9, "methods_agree_on_the_cells'_order": true, "rates": {"about": "log₁₀ of the rate a second of such a move, from each method's mean barrier, with an assumed prefactor of 10¹³ a second, no field, and the film and the charge unchanged. An error of 0.2 eV is 1.5 powers of ten at 400 °C.", "100 °C": {"r²SCAN": -56.3, "r²SCAN+rVV10": -56.4, "PBEsol": -50.1, "HSE06": -53.4, "DD-PBE0": -53.7, "r²SCAN's_slowest_and_fastest_cells": [-65.3, -47.4]}, "400 °C": {"r²SCAN": -25.4, "r²SCAN+rVV10": -25.5, "PBEsol": -22.0, "HSE06": -23.8, "DD-PBE0": -24.0, "r²SCAN's_slowest_and_fastest_cells": [-30.4, -20.5]}}, "by_cell": {"cell 2": {"search": "294 pulls and 14 bands met 298 sites and 15 converged saddles, in 19,277 force calls, of which the last 1,941 gained little or nothing.", "r²SCAN": {"lowest_site": {"film's_bonds_changed": {"broken": {"In–O": 44}, "made": {"In–O": 47}}, "neighbours_Å": "O 1.93, O 1.93, O 2.00, O 2.02, O 2.05, O 2.12", "guest's_Bader_charge_e": 3.07, "cell's_moment_μB": 0, "film's_strain_energy_eV": 8.79}, "highest_top": {"distance_from_the_lowest_site_Å": 3.3, "film's_bonds_changed_since_then": {"broken": {"In–O": 32}, "made": {"In–O": 27}}, "neighbours_Å": "O 1.90, O 1.92, O 1.99, O 2.03, O 2.08, O 2.58", "guest's_Bader_charge_e": 2.91, "cell's_moment_μB": 0, "highest_filled_level": {"over_the_film's_valence_edge_eV": -0.7, "share_on_the_guest": 0.0}, "film's_strain_energy_eV": 11.31}, "hops": [{"top_eV": 4.01, "top_is": "the highest point of a pull or a band, as no saddle converged", "neighbours_at_the_top_Å": "O 1.91, O 1.92, O 1.95, O 2.06, O 2.11", "next_site_eV": 1.23, "neighbours_there_Å": "O 1.93, O 1.96, O 2.00, O 2.01, O 2.03, O 2.21", "guest_moves_Å": 0.2, "film's_largest_move_Å": 1.4}, {"top_eV": 3.6, "top_is": "the highest point of a pull or a band, as no saddle converged", "neighbours_at_the_top_Å": "O 1.91, O 1.94, O 1.98, O 2.02, O 2.11, O 2.30", "next_site_eV": 1.91, "neighbours_there_Å": "O 1.96, O 1.96, O 1.98, O 2.03, O 2.03, O 2.14", "guest_moves_Å": 1.0, "film's_largest_move_Å": 2.0}, {"top_eV": 5.8, "top_is": "the highest point of a pull or a band, as no saddle converged", "neighbours_at_the_top_Å": "O 1.90, O 1.92, O 1.99, O 2.03, O 2.08, O 2.58", "next_site_eV": 1.76, "neighbours_there_Å": "O 1.93, O 1.95, O 1.99, O 2.00, O 2.05, O 2.06", "guest_moves_Å": 3.5, "film's_largest_move_Å": 3.5, "lesser_sites_passed": 10}, {"top_eV": 3.9, "neighbours_at_the_top_Å": "O 1.89, O 1.92, O 1.97, O 1.97, O 2.04", "next_site_eV": 1.24, "neighbours_there_Å": "O 1.93, O 1.94, O 1.96, O 2.11, O 2.12, O 2.12", "guest_moves_Å": 2.4, "film's_largest_move_Å": 2.3, "lesser_sites_passed": 6}, {"top_eV": 3.6, "neighbours_at_the_top_Å": "O 1.90, O 1.91, O 1.94, O 2.02, O 2.08", "next_site_eV": 1.61, "neighbours_there_Å": "O 1.90, O 1.97, O 1.98, O 2.03, O 2.05, O 2.09", "guest_moves_Å": 2.4, "film's_largest_move_Å": 2.4, "lesser_sites_passed": 2}, {"top_eV": 5.73, "top_is": "the highest point of a pull or a band, as no saddle converged", "neighbours_at_the_top_Å": "O 1.93, O 1.94, O 1.94, O 1.96, O 1.99, O 2.55", "next_site_eV": 2.99, "neighbours_there_Å": "O 1.98, O 1.99, O 2.00, O 2.00, O 2.03, O 2.04", "guest_moves_Å": 2.7, "film's_largest_move_Å": 3.1, "lesser_sites_passed": 3}], "film's_bonds_changed_at_the_end": {"broken": {"In–O": 39}, "made": {"In–O": 35}}, "lasting_change_in_the_film_eV": 1.0}}}, "doubts": ["Some of these results are doubtful; see the notes after them."], "notes_on_the_results": {"doubts": ["The search in cell 1 was still finding lower chains or sites near its end.", "The highest top in cell 2 is the highest point of a pull or a band, as no saddle converged, so it's rough, and more often too high than too low.", "The search in cell 2 was still finding lower chains or sites near its end."]}, "run_times": ["further relaxations at one charge, in r²SCAN at the searches' cutoff, in our DFT code, 2 runs (106 atoms): 73 to 79 s each on one H100.", "a stretch of the search for hops, in r²SCAN at the searches' cutoff, in our DFT code, 7 runs (106 atoms): 331 to 1,782 s each on one H100.", "searches for saddles and their ends with a learned potential, and not DFT, 6 runs (106 atoms): 366 to 773 s each on one shared H100.", "saddles from proposed paths, in r²SCAN at the searches' cutoff, in our DFT code (106 atoms): 224 s on one H100.", "bands that could complete a lower chain, in r²SCAN at the searches' cutoff, in our DFT code, 2 runs (106 atoms): 40 to 50 s each on one H100.", "relaxations of the film with the guest taken out, in r²SCAN at the searches' cutoff, in our DFT code, 3 runs (105 atoms): 782 to 1,051 s each on 4 vCPUs (AMD EPYC 9755).", "single points in r²SCAN, with the search for lower states, in our DFT code, 9 runs (105 to 106 atoms): 51 to 2,297 s each on 8 vCPUs (AMD EPYC 9755).", "single points in r²SCAN, then r²SCAN+rVV10, then PBEsol, with the search for lower states, in our DFT code, 6 runs (106 atoms): 144 to 248 s each on 8 vCPUs (AMD EPYC 9755).", "single points in HSE06, then DD-PBE0, with the search for lower states, in our DFT code, 6 runs (106 atoms): 26 to 35 s each on one H100."]}